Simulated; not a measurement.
{"formula": "Rb3HTe", "space_group": "Pm-3m", "property": "band gap", "method": {"name": "HSE06, without phonons or spin–orbit coupling, but for the values that name the coupling", "program": "dft", "known_error": "In our tests on 150 semiconductors to which it gave 1 to 4 eV, HSE06 missed the measured gap by 0.3 eV on average, and was up to about 1 eV too narrow in ionic ones."}, "notes": ["The change that spin–orbit coupling makes to the gap is from HSE06 made self-consistent with it.", "In our tests on 16 gaps under 4 eV, HSE06 with the coupling was 0.2 eV narrower than measured on average, and it can be 1 eV narrower in an ionic crystal."], "structure": {"cell": {"a": 5.544}, "sites": [["Rb", "3c", 0, 0.5, 0.5], ["H", "1b", 0.5, 0.5, 0.5], ["Te", "1a", 0, 0, 0]], "relaxed_in": "r²SCAN+rVV10", "starting_structure": "a calculated one from the Alexandria database"}, "values": {"band_gap_eV": 3.56, "gap_type": "direct", "valence_top_at": "Γ", "conduction_bottom_at": "Γ", "least_direct_gap_eV": 3.56, "band_gap_with_spin_orbit_eV": 3.32, "least_direct_gap_with_spin_orbit_eV": 3.32}, "ground_state": {"method": "r²SCAN+rVV10", "program": "dft", "energy_above_hull_meV_per_atom": 0, "band_gap_eV": 3.2, "band_gap_with_spin_orbit_eV": 2.98, "magnetic_order": "none"}, "run_times": {"this_property": ["HSE06 single point (5 atoms, 32 k-points): 4 s on 16 vCPUs (AMD EPYC).", "HSE06 single point with band energies (5 atoms, 3×3×3 k-mesh, bands at 1 k-point): 8 s on 16 vCPUs (AMD EPYC).", "HSE06+SOC single point with band energies (5 atoms, 3×3×3 k-mesh, bands at 1 k-point): 27 s on 16 vCPUs (AMD EPYC).", "Together these used 10 vCPU-minutes."]}}